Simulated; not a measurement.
{"formula": "Ca4GaAl", "space_group": "F-43m", "property": "magnetic moments under pressure", "method": {"name": "r²SCAN, from cells of slightly less and more volume with the shape and atoms relaxed, at 0 K", "program": "dft", "known_error": "In our tests of r²SCAN on three strongly magnetic metals, the net moment's fall with pressure was within 12% of the measured one in two of them, but three times too small in YFe₂, and in 29 crystals whose d ln m/d ln V was 1 or more, another meta-GGA found no magnetic order in half, and typically differed by a factor of two in the rest."}, "caution": "Some of these results are doubtful; see the notes after them.", "structure": {"cell": {"a": 14.351}, "sites": [["Ca", "16e", 0.1027, 0.1027, 0.1027], ["Ca", "24f", 0.3055, 0, 0], ["Ca", "24g", 0.5523, 0.25, 0.25], ["Ga", "16e", 0.8904, 0.8904, 0.8904], ["Al", "16e", 0.3196, 0.3196, 0.3196]], "relaxed_in": "r²SCAN", "starting_structure": "a calculated one from the Alexandria database"}, "values": {"log_moment_slope_with_log_volume": -0.21, "hydrostatic_bulk_modulus_GPa": 30.4}, "ground_state": {"method": "r²SCAN", "program": "dft", "energy_above_hull_meV_per_atom": 39, "magnetic_order": "ferromagnetic", "kind_of_order_is_decided_in_this_method": false}, "notes_on_the_results": {"notes": ["With 2% less and more volume (steps of 0.02 in ln V), and the shape and atoms relaxed, in the same magnetic order, the pressure changes by +0.63 and −0.59 GPa, which is a bulk modulus of 30.4 GPa.", "The integral of the spin density's size, which is 0.21 μB per atom, changes by +0.32% when squeezed and by −0.53% when stretched, so d ln m/d ln V is −0.21. The net moment changes by −0.010 and +0.005 μB per formula unit.", "Its elastic constants didn't settle whether the structure is mechanically stable, and these results are for it with its symmetry kept.", "The remaining notes are on the crystal's structure and ground state.", "DFT often gives a metal weak moments that the real one lacks, so this one's may not be real."]}, "run_times": {"this_property": ["r²SCAN relaxation in a fixed cell, 3 runs (24 atoms, 5×5×5 k-mesh, spin-polarised): from 48 s (1 step) to 1.8 min (4 steps) on 16 vCPUs (AMD EPYC), summing to 4.1 min."]}}